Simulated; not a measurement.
{"formula": "ZrSnO4", "space_group": "I4_1/a", "property": "Seebeck coefficient against doping and temperature", "of": {"carriers": "holes"}, "method": {"name": "Boltzmann equation at a constant relaxation time, on r²SCAN's bands with spin–orbit coupling", "program": "The DFT code and BoltzTraP2 26.3.1", "known_error": "In our only tests with gaps over 1 eV in r²SCAN, on three oxides and TiCoSb, whose gaps reach 2.2 eV, it fell short of all 14 measured coefficients, typically by a third."}, "notes": ["BoltzTraP2 interpolated the bands from 207 k-points that symmetry leaves distinct, and misses further points near the edges by about 2 meV.", "Each mass is that of one parabolic band with as many holes and the same conductivity or Seebeck coefficient.", "The values without an axis are for grains of all orientations side by side.", "While one sign of carrier conducts, the coefficient depends on how the relaxation time changes with energy, and not on its length. The second set of values has scattering in proportion to the density of states, which in doped crystals missed measurements by more, nearly always falling short, and sometimes had the wrong sign.", "Doping only moves the Fermi level in the static crystal's bands, which is crude at 10²¹ per cm³. Phonon drag and polarons are left out, and whether the crystal can be so doped or so heated isn't calculated.", "The remaining notes are on the crystal's structure and ground state.", "The gap in r²SCAN is typically 20 to 30% too narrow, by our tests."], "caution": "Some of these results are doubtful; see the notes after them.", "values": {"net_doping_per_cm3": [1e+18, 1e+19, 1e+20, 1e+21], "seebeck_coefficient_microvolt_per_K": {"300 K": [741, 544, 349, 180], "600 K": [866, 667, 470, 278], "900 K": [912, 713, 515, 318]}, "seebeck_coefficient_with_scattering_by_density_of_states_microvolt_per_K": {"300 K": [626, 428, 236, 78], "600 K": [774, 576, 379, 197], "900 K": [868, 670, 472, 283]}, "seebeck_coefficient_by_axis_microvolt_per_K": {"a": {"300 K": [756, 558, 362, 184], "600 K": [876, 678, 480, 288], "900 K": [931, 733, 535, 339]}, "c": {"300 K": [733, 535, 342, 178], "600 K": [858, 660, 462, 270], "900 K": [896, 698, 499, 302]}}, "conductivity_over_relaxation_time_1e18_per_ohm_m_s": {"300 K": [0.0088, 0.088, 0.86, 7.3], "600 K": [0.0056, 0.056, 0.56, 5.3], "900 K": [0.0045, 0.045, 0.45, 4.4]}, "conductivity_over_relaxation_time_by_axis_1e18_per_ohm_m_s": {"a": {"300 K": [0.005, 0.05, 0.5, 4.5], "600 K": [0.0034, 0.034, 0.34, 3.3], "900 K": [0.003, 0.03, 0.3, 2.9]}, "c": {"300 K": [0.016, 0.16, 1.6, 13], "600 K": [0.0099, 0.099, 0.98, 9.3], "900 K": [0.0076, 0.076, 0.75, 7.3]}}, "fermi_level_below_the_valence_band_top_eV": {"300 K": [-0.15, -0.09, -0.03, 0.04], "600 K": [-0.39, -0.27, -0.15, -0.02], "900 K": [-0.64, -0.46, -0.28, -0.1]}, "conductivity_mass_in_electron_masses": {"300 K": [3.2, 3.2, 3.3, 3.8], "600 K": [5.0, 5.0, 5.1, 5.3], "900 K": [6.2, 6.2, 6.3, 6.4]}, "seebeck_mass_in_electron_masses": {"300 K": [6.8, 6.8, 7.0, 8.1], "600 K": [8.9, 8.9, 9.0, 9.2], "900 K": [8.5, 8.5, 8.5, 8.5]}, "highest_power_factor_over_relaxation_time_1e10_W_per_m_K2_s": {"300 K": 24, "600 K": 41, "900 K": 45}, "doping_at_that_power_factor_per_cm3": {"300 K": 1e+21, "600 K": 1e+21, "900 K": 1e+21}, "seebeck_coefficient_at_that_power_factor_microvolt_per_K": {"300 K": 180, "600 K": 278, "900 K": 318}, "gap_of_these_bands_eV": 3.95}, "structure": {"origin_choice": 2, "cell": {"a": 5.088, "c": 10.625}, "sites": [["Zr", "4a", 0, 0.25, 0.125], ["Sn", "4b", 0, 0.25, 0.625], ["O", "16f", 0.2078, 0.0178, 0.2833]], "relaxed_in": "r²SCAN", "starting_structure": "a calculated one from the Open Quantum Materials Database"}, "ground_state": {"method": "r²SCAN", "program": "dft", "energy_above_hull_meV_per_atom": 82, "magnetic_order": "none"}, "notes_on_the_results": {"notes": ["The bands have a gap of 3.95 eV, against a gap of 3.95 eV without spin–orbit coupling.", "Within 0.3 eV of their top, the valence bands have maxima at Γ (one valley), at the zone-boundary point k = (0, 0, 1) (one valley, shared by 2 bands, 0.02 eV lower), at a point near k = (0.54, 0.02, 0.01) (4 valleys, 0.20 eV lower) and at Γ (one valley, 0.26 eV lower). Here k is in the reciprocal axes of the conventional cell. Valleys with a barrier of under 15 meV between them count as one.", "The highest power factor is sought among the dopings of 10¹⁷ to 10²¹ per cm³ that give the coefficient the carriers' own sign, and leave the Fermi level within 0.5 eV of the gap. At 300, 600 and 900 K it is still rising at one of those limits.", "The remaining notes are on the crystal's structure and ground state.", "Another structure of this formula, one from Alexandria in space group Cmmm, lies 41 meV per atom below the crystal."]}, "run_times": {"this_property": ["r²SCAN+SOC single point with band energies, 3 runs (12 atoms, 75 k-points): from 11 s (bands at 49 k-points) to 33 s (bands at 167 k-points) on 16 vCPUs (Intel Xeon), summing to 58 s.", "BoltzTraP2, band interpolation and Boltzmann transport (12 atoms, 11 bands, 207 irreducible k-points): 8 s on 4 vCPUs (AMD EPYC).", "BoltzTraP2, band interpolation and search for valleys (12 atoms, 11 bands, 207 irreducible k-points): 4 s on 4 vCPUs (AMD EPYC).", "Together these used 16 vCPU-minutes."]}}